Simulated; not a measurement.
{"formula": "Mg(OH)2", "space_group": "P-3m1", "property": "the elastic constants, and the bulk, shear and Young's moduli", "method": {"name": "small strains, starting from the crystal as relaxed in MS2", "program": "VASP 6.6.1", "run_in": "MS2", "as_run": ["VASP strained the relaxed crystal, in MS2."], "by_quantity": ["bulk modulus: MS2, Hill's mean"], "in_general": "The cell is strained slightly along each independent direction, its atoms are relaxed, and the elastic constants are read from the stresses, in the ground state's own method and magnetic order. The moduli are Hill's means for a dense polycrystal at 0 K. They say how a perfect crystal gives at first, and nothing of when it yields or breaks. Our DFT code, VASP or ABINIT gives the forces and stresses, and our own scripts fit the constants to them. Outside our DFT code they also relax the atoms, and they correct VASP's stress for its cutoff."}, "notes": ["VASP strained the relaxed crystal, in MS2."], "caution": "Some of these results are doubtful; see the notes after them.", "values": {"bulk_modulus_in_GPa": 52, "shear_modulus_in_GPa": 40, "Young's_modulus_in_GPa": 96}, "structure": {"cell": {"a": 3.143, "c": 4.678}, "sites": [["Mg", "1a", 0, 0, 0], ["O", "2d", "1/3", "2/3", 0.2204], ["H", "2d", "1/3", "2/3", 0.4259]], "relaxed_in": "MS2", "starting_structure": "a measured one from the Crystallography Open Database"}, "notes_on_the_results": {"notes": ["Elastic constants in GPa (atoms relaxed under strains of about 1%, x along a and y in the plane of a and b): C₁₁ = 169, C₁₂ = 48.2, C₁₃ = 12.2, C₃₃ = 58.4, C₄₄ = 26.7, C₁₄ = −0.9.", "A polycrystal, by Hill's mean: bulk modulus 51.8 GPa, shear modulus 40.4 GPa, Young's modulus 96.2 GPa, Poisson's ratio 0.19. The crystal is so anisotropic that the mean is only a rough guide, since Reuss's and Voigt's bounds put the bulk modulus between 43.4 and 60.1 GPa."]}, "run_times": {"this_calculation": ["The learned potential PET-OMat, finite-difference Hessian to precondition DFT's relaxation, 5 runs (5 atoms): 9 s each on 4 vCPUs (Intel Xeon), summing to 45 s.", "VASP, MS2 relaxation in a fixed cell for the elastic constants, 5 runs (5 atoms, 450 k-points): from 28 s (1 step) to 1.9 min (5 steps) on 4 vCPUs (Intel Xeon), summing to 5.8 min.", "Together these used 26 vCPU-minutes."]}}